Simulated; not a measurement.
{"formula": "CsTlCdBr4", "space_group": "P2_1/m", "property": "orbital make-up of the electronic states", "method": {"name": "r²SCAN+rVV10, with Löwdin's projections of the states", "program": "our DFT code", "known_error": "In our tests on 61 crystals, our DFT code and VASP agreed within 0.05 eV on a centre and 1 point on a share nine times in ten, but another choice of orbitals often changes a share by 10 to 60% of itself, and typically moves a centre by 0.1 eV, or by 0.3 for an early metal's d and 0.7 for a metal's p."}, "notes": ["Our DFT code projects the states on free atoms' orbitals, made orthogonal by Löwdin's method, and our own script averages over energy, so counts and shares are approximate.", "A shell's centre is the mean energy of the middle 80% of its filled states, over all its element's atoms, and its marks are the means around their 10% and 90% points. Its count includes its share of the bonds, so a formally empty shell has one too.", "In our tests against measurement (in arXiv:1505.05245 and arXiv:2007.11150), r²SCAN put the d states of Zn and Cd 1.6 to 3.2 eV too high.", "Energies are from the valence-band top, and states are counted down to −17 eV. A shell may have gaps between its marks, so its centre is a mean and needn't be a level. Weight in a distant band can pull a mark far out, and the centre too.", "The shares of the highest filled and the lowest empty state are means over any states that are degenerate with them. Those within 0.3 eV can differ, since a flatter band nearby can outweigh that state.", "The rest of the states lies in shells that aren't named, such as most elements' outer s, or in no orbital, as between the atoms. At the lowest empty state it is so large that the named shells are a poor description. Most metals' empty p shells aren't projected on, so their neighbours' counts and shares take in part of that weight.", "The empty d shell of Cs isn't projected on, so the other atoms' shares take in part of that weight.", "These states are calculated without spin–orbit coupling, which would split Br 4p, Cs 5p and Tl 6p.", "The remaining notes are on the crystal's structure and ground state.", "Without spin–orbit coupling, the gap in r²SCAN+rVV10 of a halide of Tl or Pb is typically about 10% too narrow.", "With spin–orbit coupling a gap in r²SCAN+rVV10 is usually too narrow, so it needn't be nearer the real one than the gap without."], "caution": "The crystal's structure or ground state is in some doubt; see the notes after the results.", "structure": {"cell": {"a": 6.656, "b": 7.665, "c": 10.695, "beta": 114.09}, "sites": [["Cs", "2e", 0.2037, 0.25, 0.4194], ["Tl", "2e", 0.3288, 0.25, 0.979], ["Cd", "2e", 0.6923, 0.25, 0.7986], ["Br", "2e", 0.8812, 0.25, 0.6325], ["Br", "2e", 0.9091, 0.25, 0.0623], ["Br", "4f", 0.5676, 0.0194, 0.2591]], "relaxed_in": "r²SCAN+rVV10", "starting_structure": "a calculated one from the Alexandria database"}, "values": {"filled_shells": {"Cs 5p": {"electrons_per_atom": 6.0, "centre_eV": -6.91, "lower_mark_eV": -7.0, "upper_mark_eV": -6.9}, "Tl 6s": {"electrons_per_atom": 2.0, "centre_eV": -3.41, "lower_mark_eV": -4.4, "upper_mark_eV": -0.4}, "Tl 6p": {"electrons_per_atom": 0.8, "centre_eV": null, "lower_mark_eV": null, "upper_mark_eV": -1.0}, "Cd 4d": {"electrons_per_atom": 10.0, "centre_eV": -7.33, "lower_mark_eV": -7.4, "upper_mark_eV": -7.0}, "Br 4p": {"electrons_per_atom": 5.6, "centre_eV": -1.32, "lower_mark_eV": -3.0, "upper_mark_eV": -0.5}}, "shares_within_0.3_eV_of_the_valence_band_top_percent": {"Br 4p": 82, "Tl 6s": 15, "Cd 4d": 1, "Tl 6p": 1, "the rest": 1}, "shares_within_0.3_eV_of_the_conduction_band_bottom_percent": {"Tl 6p": 42, "Br 4p": 20, "Tl 6s": 1, "the rest": 38}, "shares_of_the_highest_filled_state_percent": {"Br 4p": 76, "Tl 6s": 23, "the rest": 1}, "shares_of_the_lowest_empty_state_percent": {"Br 4p": 20, "Tl 6s": 2, "Tl 6p": 1, "the rest": 77}}, "ground_state": {"method": "r²SCAN+rVV10", "program": "our DFT code", "energy_above_hull_meV_per_atom": 44, "magnetic_order": "none"}, "notes_on_the_results": {"notes": ["Part of Tl 6p lies far down, among the s bands, which pull its lower mark down to −13.8 eV, and can pull its centre too, which comes out at −3.77 eV, so neither is given as a value.", "The highest energy at which Cs 5p holds most of the states is −6.81 eV, and the next band begins 2.25 eV above that.", "The remaining notes are on the crystal's structure and ground state.", "The crystal's relaxation moved far from the starting structure."]}, "run_times": {"this_property": ["Our DFT code, r²SCAN+rVV10 single point with density of states (14 atoms, 48 k-points, 432-point k-mesh for the density of states): 61 s on 16 vCPUs (Intel Xeon)."]}}